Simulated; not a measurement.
{"material": "amorphous GeO₂ on InAs", "family": "amorphous insulators on silicon, germanium and other cubic channels", "design": {"channel": "InAs", "host": "Ge", "guest": null, "share": 0.4, "nitrogen": 0}, "what": "one periodic stack of amorphous GeO₂ and InAs(001), with two interfaces", "formula": "In48As40Ge57O126", "method": "A stack is periodic, with two abrupt interfaces on InAs(001), and has no native oxide, interlayer, hydrogen or fixed charge. Both of the channel's faces end in In. The insulator has just enough extra anions to take the electrons of the faces' cut bonds. The insulator was melted and quenched between the faces by the learned potential PET-MAD, with every mass set to 25 u, under restraints that keep the channel whole, its back bonds free of anions, the anions apart and the film unpolarised. Then r²SCAN relaxed it for up to about eight steps at one k-point, with the channel's inner planes held, and lined up the two sides by the potentials at their atoms. The insulator's edges are medians over 6 cells of the glass alone, which PET-MAD quenched and r²SCAN relaxed. They are from PBE0 with 1/ε∞ of exact exchange, in one snapshot of PET-MAD's zero-point and 300 K vibrations. The channel's edges are HSE06's at r²SCAN's lattice, with the valence edge raised as spin–orbit coupling raises r²SCAN's. The code is our DFT code, but for the channel's lattice and spin–orbit shift and the glass's ε∞, which are VASP's.", "check_against_measurements": {"summary": "This method failed its check, against internal photoemission from one group on 12 channels and photoemission from seven groups on silicon. Between channels, a change in the insulator's conduction edge over the channel's valence edge was 0.68 eV off (root mean square), where 0.5 was allowed and predicting no change gives 0.70. A change of insulator was 0.69 eV off for electrons, against 0.64, and 0.87 for holes, against 0.92. Without silica, both were about twice as far off as predicting no change. Against internal photoemission, the conduction edges of insulators other than silica lay 0.5 eV too low on silicon, on average, and 0.5 eV too high on germanium. Barriers for holes were 0.7 eV too high on average, and Al₂O₃'s and HfO₂'s on silicon 0.9 to 2.3 eV too high. Nine of the alloy channels weren't compared, SiGe among them. The channel's gap, which the barrier for electrons subtracts, is unchecked, as are the density, the permittivity and the bonds.", "properties": {}}, "caveats": ["The potential feels no long-range field, and it sets where the ions near the interface end up, and so the interface's dipole. Melting eight pairs again in r²SCAN moved their mean barriers by up to 0.7 eV, and the standard errors leave that out.", "A stack has a gap if r²SCAN gives it over 0.3 eV at its one k-point. The others are averaged in, and the mean is unsound if they are the majority.", "By our own rule, a cell is partly crystallised if its cations' strongest Bragg peak is over half a perfect crystal's. Glassy ones have 0.15 to 0.4 of it, and some lie between.", "The hybrid's gaps of these glasses can miss those of real films by about 2 eV either way. Silica's is 9.9 eV against a measured 8.9 (Afanas'ev and Stesmans, 2000)."], "this_stack": {"electron_barrier_ev": 1.926, "hole_barrier_ev": 4.483, "r2scan_gap_at_one_k_point_ev": 1.101}, "mean_of_all_stacks": {"electron_barrier_ev": 2.138, "hole_barrier_ev": 4.271, "percent_with_a_gap": 90.0}, "partly_crystallised": false, "strongest_bragg_peak_of_the_cations": 0.226, "mean_atom_of_the_channel_faces": {"bonds_to_insulator_anions": 2.5, "bonds_to_insulator_cations": 0.312, "bonds_along_the_face": 0.0, "share_with_under_four_bonds": 0.0}, "largest_force_left_ev_angstrom": 0.114, "quench_ps": 14.4, "structure_from_learned_potential": {"lattice_angstrom": [[12.219, 0.0, 0.0], [0.0, 12.219, 0.0], [0.0, 0.0, 34.378]], "sites_fractional": [["In", 0.0041, 0.978, 0.4416], ["In", 0.2401, 0.2263, 0.4502], ["In", 0.9982, 0.5139, 0.4236], ["In", 0.2325, 0.687, 0.4608], ["In", 0.515, 0.0461, 0.4475], ["In", 0.7617, 0.2469, 0.4373], ["In", 0.4566, 0.4832, 0.4523], ["In", 0.7588, 0.7621, 0.4407], ["As", 0.1378, 0.37, 0.4007], ["As", 0.3688, 0.127, 0.3994], ["As", 0.1369, 0.8504, 0.4037], ["As", 0.3666, 0.6219, 0.4033], ["As", 0.6138, 0.377, 0.4053], ["As", 0.8873, 0.119, 0.3969], ["As", 0.6132, 0.8852, 0.4022], ["As", 0.8657, 0.6433, 0.3887], ["In", 0.0046, 0.2521, 0.3552], ["In", 0.2444, 0.9904, 0.3577], ["In", 0.0096, 0.7608, 0.3527], ["In", 0.252, 0.5001, 0.3549], ["In", 0.4999, 0.2513, 0.3563], ["In", 0.7463, 0.9994, 0.3567], ["In", 0.4985, 0.7526, 0.3578], ["In", 0.7406, 0.4939, 0.3561], ["As", 0.125, 0.125, 0.311], ["As", 0.375, 0.375, 0.311], ["As", 0.125, 0.625, 0.311], ["As", 0.375, 0.875, 0.311], ["As", 0.625, 0.125, 0.311], ["As", 0.875, 0.375, 0.311], ["As", 0.625, 0.625, 0.311], ["As", 0.875, 0.875, 0.311], ["In", 0.0, 0.0, 0.2666], ["In", 0.25, 0.25, 0.2666], ["In", 0.0, 0.5, 0.2666], ["In", 0.25, 0.75, 0.2666], ["In", 0.5, 0.0, 0.2666], ["In", 0.75, 0.25, 0.2666], ["In", 0.5, 0.5, 0.2666], ["In", 0.75, 0.75, 0.2666], ["As", 0.125, 0.375, 0.2221], ["As", 0.375, 0.125, 0.2221], ["As", 0.125, 0.875, 0.2221], ["As", 0.375, 0.625, 0.2221], ["As", 0.625, 0.375, 0.2221], ["As", 0.875, 0.125, 0.2221], ["As", 0.625, 0.875, 0.2221], ["As", 0.875, 0.625, 0.2221], ["In", 0.0, 0.25, 0.1777], ["In", 0.25, 0.0, 0.1777], ["In", 0.0, 0.75, 0.1777], ["In", 0.25, 0.5, 0.1777], ["In", 0.5, 0.25, 0.1777], ["In", 0.75, 0.0, 0.1777], ["In", 0.5, 0.75, 0.1777], ["In", 0.75, 0.5, 0.1777], ["As", 0.125, 0.125, 0.1333], ["As", 0.375, 0.375, 0.1333], ["As", 0.125, 0.625, 0.1333], ["As", 0.375, 0.875, 0.1333], ["As", 0.625, 0.125, 0.1333], ["As", 0.875, 0.375, 0.1333], ["As", 0.625, 0.625, 0.1333], ["As", 0.875, 0.875, 0.1333], ["In", 0.9954, 0.0064, 0.0911], ["In", 0.251, 0.256, 0.0861], ["In", 0.9992, 0.506, 0.0887], ["In", 0.2513, 0.746, 0.0898], ["In", 0.4962, 0.0066, 0.0886], ["In", 0.7421, 0.2621, 0.0896], ["In", 0.5075, 0.4923, 0.088], ["In", 0.7442, 0.7542, 0.0907], ["As", 0.1355, 0.4012, 0.0428], ["As", 0.3817, 0.1338, 0.0427], ["As", 0.1237, 0.88, 0.0505], ["As", 0.3749, 0.6153, 0.0469], ["As", 0.6388, 0.3864, 0.0387], ["As", 0.8709, 0.1365, 0.0495], ["As", 0.6347, 0.8891, 0.0463], ["As", 0.8655, 0.6294, 0.0455], ["In", 0.9981, 0.2646, 0.0111], ["In", 0.2399, 0.0075, 0.0049], ["In", 0.9648, 0.7898, 0.0123], ["In", 0.2491, 0.5282, 0.9902], ["In", 0.5324, 0.2343, 0.9978], ["In", 0.7511, 0.0256, 0.0004], ["In", 0.492, 0.7653, 0.0141], ["In", 0.758, 0.5238, 0.99], ["O", 0.6321, 0.8428, 0.6657], ["O", 0.5177, 0.2697, 0.612], ["O", 0.632, 0.9842, 0.7285], ["O", 0.9519, 0.4948, 0.5178], ["O", 0.2747, 0.7807, 0.7017], ["O", 0.3483, 0.8687, 0.9934], ["O", 0.0053, 0.2019, 0.5219], ["O", 0.2504, 0.0814, 0.9408], ["Ge", 0.8005, 0.3524, 0.6064], ["O", 0.655, 0.7355, 0.8165], ["O", 0.4582, 0.114, 0.4997], ["O", 0.9056, 0.4474, 0.6061], ["O", 0.8569, 0.5677, 0.9426], ["Ge", 0.9776, 0.9267, 0.9413], ["Ge", 0.3927, 0.5288, 0.6664], ["O", 0.4589, 0.4277, 0.8833], ["O", 0.8075, 0.286, 0.4993], ["O", 0.4422, 0.4619, 0.5763], ["O", 0.443, 0.7096, 0.9547], ["O", 0.8077, 0.0657, 0.5282], ["O", 0.1893, 0.0436, 0.869], ["O", 0.6899, 0.1404, 0.783], ["O", 0.0148, 0.7142, 0.5433], ["Ge", 0.6172, 0.8469, 0.716], ["Ge", 0.1482, 0.2197, 0.7718], ["O", 0.6462, 0.661, 0.9747], ["O", 0.5424, 0.2356, 0.8343], ["O", 0.0974, 0.564, 0.6257], ["O", 0.7563, 0.7441, 0.8963], ["Ge", 0.8913, 0.4863, 0.7953], ["O", 0.9233, 0.5561, 0.6784], ["Ge", 0.2352, 0.1726, 0.5635], ["Ge", 0.5044, 0.301, 0.6612], ["O", 0.2401, 0.9305, 0.6358], ["Ge", 0.6878, 0.8293, 0.5513], ["Ge", 0.8433, 0.0979, 0.8917], ["O", 0.0744, 0.8697, 0.8918], ["Ge", 0.1427, 0.1084, 0.6954], ["Ge", 0.8086, 0.363, 0.8726], ["Ge", 0.6567, 0.608, 0.505], ["O", 0.4624, 0.9832, 0.6398], ["O", 0.0774, 0.3002, 0.8049], ["Ge", 0.0851, 0.7409, 0.8687], ["Ge", 0.7175, 0.1694, 0.6675], ["O", 0.172, 0.2216, 0.6661], ["O", 0.4609, 0.6312, 0.6933], ["O", 0.4987, 0.3523, 0.957], ["Ge", 0.1858, 0.2073, 0.9547], ["O", 0.1102, 0.1154, 0.4562], ["Ge", 0.5805, 0.7133, 0.9337], ["O", 0.2842, 0.3079, 0.9586], ["O", 0.4074, 0.6884, 0.5565], ["O", 0.6594, 0.8993, 0.5074], ["Ge", 0.9538, 0.5657, 0.6288], ["Ge", 0.9406, 0.7865, 0.5789], ["O", 0.6467, 0.9197, 0.8582], ["O", 0.3093, 0.4939, 0.9311], ["O", 0.9423, 0.7811, 0.9468], ["O", 0.0703, 0.1449, 0.739], ["O", 0.6782, 0.0972, 0.4622], ["O", 0.6308, 0.6597, 0.4596], ["O", 0.8357, 0.9158, 0.4582], ["Ge", 0.1933, 0.9641, 0.9115], ["O", 0.9672, 0.6648, 0.8778], ["O", 0.1022, 0.6237, 0.7264], ["Ge", 0.4452, 0.2496, 0.5111], ["Ge", 0.1359, 0.7549, 0.7096], ["O", 0.8253, 0.8514, 0.5612], ["O", 0.0606, 0.0162, 0.671], ["O", 0.5241, 0.5335, 0.5089], ["Ge", 0.1206, 0.4318, 0.8195], ["O", 0.0909, 0.8506, 0.744], ["O", 0.5685, 0.302, 0.5313], ["O", 0.6542, 0.6909, 0.5467], ["O", 0.251, 0.5144, 0.5673], ["O", 0.1801, 0.2932, 0.586], ["O", 0.1032, 0.7519, 0.8188], ["O", 0.8627, 0.8477, 0.8351], ["O", 0.0914, 0.5029, 0.9387], ["O", 0.0074, 0.5155, 0.8234], ["O", 0.6261, 0.1092, 0.9789], ["Ge", 0.2139, 0.6149, 0.6037], ["Ge", 0.5555, 0.4671, 0.7833], ["O", 0.2753, 0.0679, 0.7144], ["O", 0.0563, 0.2733, 0.9439], ["O", 0.2506, 0.2828, 0.7399], ["Ge", 0.8698, 0.1923, 0.5329], ["O", 0.2979, 0.8645, 0.9131], ["O", 0.3574, 0.2843, 0.5524], ["O", 0.5678, 0.6332, 0.8924], ["O", 0.3203, 0.551, 0.4929], ["O", 0.9029, 0.9435, 0.9864], ["O", 0.0257, 0.9671, 0.5008], ["O", 0.0745, 0.7856, 0.6654], ["Ge", 0.964, 0.6374, 0.5048], ["Ge", 0.572, 0.2182, 0.7847], ["O", 0.4873, 0.8218, 0.7359], ["O", 0.7965, 0.2321, 0.8945], ["O", 0.4149, 0.4404, 0.7817], ["O", 0.7021, 0.4355, 0.8955], ["Ge", 0.7316, 0.8071, 0.85], ["O", 0.6022, 0.5769, 0.7554], ["Ge", 0.0186, 0.512, 0.7127], ["O", 0.6806, 0.4222, 0.5919], ["O", 0.4085, 0.048, 0.842], ["O", 0.3819, 0.2629, 0.6863], ["Ge", 0.5574, 0.3664, 0.5762], ["Ge", 0.6991, 0.6681, 0.7743], ["O", 0.3225, 0.6213, 0.6365], ["O", 0.8336, 0.2394, 0.5785], ["O", 0.3721, 0.2359, 0.8933], ["O", 0.7181, 0.7643, 0.7375], ["O", 0.2625, 0.8026, 0.5021], ["O", 0.8342, 0.6765, 0.4897], ["Ge", 0.7528, 0.9964, 0.4883], ["O", 0.2145, 0.6855, 0.9672], ["Ge", 0.6239, 0.9717, 0.905], ["O", 0.3324, 0.1209, 0.5974], ["O", 0.5465, 0.0897, 0.9027], ["O", 0.1897, 0.4292, 0.8641], ["O", 0.4616, 0.1561, 0.7597], ["Ge", 0.3049, 0.7897, 0.5493], ["O", 0.8419, 0.9766, 0.7665], ["O", 0.9366, 0.4054, 0.89], ["O", 0.2272, 0.1774, 0.5104], ["Ge", 0.392, 0.7252, 0.7221], ["Ge", 0.3134, 0.7804, 0.9544], ["Ge", 0.3133, 0.5139, 0.7579], ["Ge", 0.2923, 0.3824, 0.586], ["Ge", 0.1937, 0.5254, 0.9022], ["Ge", 0.2728, 0.038, 0.8281], ["O", 0.1921, 0.4779, 0.7792], ["O", 0.9014, 0.3863, 0.9786], ["O", 0.799, 0.1298, 0.7068], ["O", 0.6068, 0.8889, 0.5868], ["Ge", 0.3563, 0.1793, 0.728], ["O", 0.2987, 0.4054, 0.6393], ["O", 0.8169, 0.385, 0.8218], ["Ge", 0.2251, 0.3474, 0.6831], ["Ge", 0.5802, 0.4955, 0.8775], ["O", 0.1425, 0.0627, 0.5603], ["Ge", 0.8424, 0.4289, 0.4946], ["O", 0.0659, 0.6276, 0.4678], ["O", 0.3657, 0.9086, 0.5659], ["O", 0.8652, 0.4174, 0.445], ["O", 0.7806, 0.2895, 0.6514], ["O", 0.941, 0.4478, 0.7496], ["O", 0.6069, 0.5051, 0.828], ["Ge", 0.1004, 0.9081, 0.6395], ["Ge", 0.8763, 0.6835, 0.9158], ["O", 0.1373, 0.1565, 0.9998], ["Ge", 0.898, 0.9722, 0.8126], ["O", 0.8538, 0.0795, 0.8419], ["O", 0.9637, 0.0521, 0.9154], ["O", 0.3399, 0.6524, 0.7628], ["O", 0.0395, 0.9782, 0.8087], ["O", 0.1955, 0.6581, 0.8842], ["Ge", 0.3479, 0.984, 0.6084], ["Ge", 0.4661, 0.1574, 0.8679], ["O", 0.5853, 0.8607, 0.9346], ["Ge", 0.7421, 0.059, 0.7458], ["O", 0.5094, 0.4437, 0.6636], ["O", 0.0977, 0.4058, 0.6944], ["O", 0.609, 0.3451, 0.7655], ["O", 0.7227, 0.483, 0.5128], ["O", 0.8219, 0.6091, 0.7895], ["Ge", 0.3935, 0.3561, 0.9234], ["Ge", 0.0963, 0.0887, 0.5099], ["O", 0.2025, 0.7433, 0.5829], ["O", 0.3927, 0.3269, 0.472], ["O", 0.7574, 0.0116, 0.9201], ["O", 0.8943, 0.6847, 0.6113], ["O", 0.248, 0.1513, 0.7985], ["Ge", 0.3997, 0.5602, 0.5355], ["O", 0.1158, 0.9374, 0.957], ["O", 0.6898, 0.0604, 0.636], ["Ge", 0.5996, 0.9474, 0.6324], ["O", 0.5938, 0.2199, 0.6878], ["Ge", 0.9839, 0.4046, 0.9375], ["Ge", 0.1238, 0.8716, 0.7922], ["O", 0.3062, 0.4722, 0.7068], ["O", 0.257, 0.9182, 0.8009], ["O", 0.013, 0.8943, 0.6]]}, "structure_after_r2scan": {"lattice_angstrom": [[12.219, 0.0, 0.0], [0.0, 12.219, 0.0], [0.0, 0.0, 34.378]], "sites_fractional": [["In", 0.0067, 0.9733, 0.4384], ["In", 0.2402, 0.2178, 0.449], ["In", 0.9974, 0.5052, 0.4235], ["In", 0.234, 0.6755, 0.4595], ["In", 0.5159, 0.0339, 0.4451], ["In", 0.7609, 0.2408, 0.4358], ["In", 0.4579, 0.4722, 0.4516], ["In", 0.7613, 0.7521, 0.4411], ["As", 0.1392, 0.3655, 0.4008], ["As", 0.3702, 0.1211, 0.3982], ["As", 0.1425, 0.8455, 0.4029], ["As", 0.3704, 0.6154, 0.403], ["As", 0.6132, 0.3718, 0.4048], ["As", 0.8868, 0.1153, 0.3954], ["As", 0.6145, 0.8758, 0.4022], ["As", 0.8682, 0.6376, 0.3886], ["In", 0.0038, 0.2515, 0.3551], ["In", 0.2427, 0.9887, 0.357], ["In", 0.0095, 0.7597, 0.353], ["In", 0.2505, 0.4987, 0.355], ["In", 0.4978, 0.2489, 0.356], ["In", 0.7439, 0.9962, 0.3565], ["In", 0.4962, 0.7492, 0.3573], ["In", 0.7393, 0.492, 0.3563], ["As", 0.125, 0.125, 0.311], ["As", 0.375, 0.375, 0.311], ["As", 0.125, 0.625, 0.311], ["As", 0.375, 0.875, 0.311], ["As", 0.625, 0.125, 0.311], ["As", 0.875, 0.375, 0.311], ["As", 0.625, 0.625, 0.311], ["As", 0.875, 0.875, 0.311], ["In", 0.0, 0.0, 0.2666], ["In", 0.25, 0.25, 0.2666], ["In", 0.0, 0.5, 0.2666], ["In", 0.25, 0.75, 0.2666], ["In", 0.5, 0.0, 0.2666], ["In", 0.75, 0.25, 0.2666], ["In", 0.5, 0.5, 0.2666], ["In", 0.75, 0.75, 0.2666], ["As", 0.125, 0.375, 0.2221], ["As", 0.375, 0.125, 0.2221], ["As", 0.125, 0.875, 0.2221], ["As", 0.375, 0.625, 0.2221], ["As", 0.625, 0.375, 0.2221], ["As", 0.875, 0.125, 0.2221], ["As", 0.625, 0.875, 0.2221], ["As", 0.875, 0.625, 0.2221], ["In", 0.0, 0.25, 0.1777], ["In", 0.25, 0.0, 0.1777], ["In", 0.0, 0.75, 0.1777], ["In", 0.25, 0.5, 0.1777], ["In", 0.5, 0.25, 0.1777], ["In", 0.75, 0.0, 0.1777], ["In", 0.5, 0.75, 0.1777], ["In", 0.75, 0.5, 0.1777], ["As", 0.125, 0.125, 0.1333], ["As", 0.375, 0.375, 0.1333], ["As", 0.125, 0.625, 0.1333], ["As", 0.375, 0.875, 0.1333], ["As", 0.625, 0.125, 0.1333], ["As", 0.875, 0.375, 0.1333], ["As", 0.625, 0.625, 0.1333], ["As", 0.875, 0.875, 0.1333], ["In", 0.0015, 0.9986, 0.0915], ["In", 0.2556, 0.2505, 0.0866], ["In", 0.0015, 0.5018, 0.0887], ["In", 0.2522, 0.7443, 0.0889], ["In", 0.4958, 0.0044, 0.0889], ["In", 0.7431, 0.2618, 0.0898], ["In", 0.5068, 0.4922, 0.0882], ["In", 0.7484, 0.7507, 0.0902], ["As", 0.1371, 0.3915, 0.0429], ["As", 0.3832, 0.1286, 0.0405], ["As", 0.1245, 0.8754, 0.047], ["As", 0.3697, 0.6066, 0.0457], ["As", 0.6343, 0.3825, 0.0381], ["As", 0.8718, 0.1284, 0.0529], ["As", 0.6267, 0.8789, 0.0463], ["As", 0.8675, 0.6244, 0.0438], ["In", 0.006, 0.2449, 0.0141], ["In", 0.2465, 0.9984, 0.002], ["In", 0.9691, 0.7798, 0.008], ["In", 0.2446, 0.5127, 0.9891], ["In", 0.5352, 0.2275, 0.9954], ["In", 0.7422, 0.0221, 0.0065], ["In", 0.4893, 0.7516, 0.0113], ["In", 0.7368, 0.531, 0.9919], ["O", 0.6231, 0.8134, 0.6584], ["O", 0.5156, 0.2463, 0.6099], ["O", 0.6405, 0.9513, 0.7187], ["O", 0.9558, 0.4826, 0.5146], ["O", 0.2814, 0.76, 0.7071], ["O", 0.3443, 0.8501, 0.9907], ["O", 0.0024, 0.1955, 0.519], ["O", 0.2489, 0.045, 0.939], ["Ge", 0.7951, 0.3345, 0.6063], ["O", 0.6591, 0.7047, 0.8067], ["O", 0.4593, 0.0988, 0.4977], ["O", 0.8964, 0.4329, 0.6056], ["O", 0.8337, 0.5583, 0.9437], ["Ge", 0.9471, 0.9231, 0.9411], ["Ge", 0.3888, 0.5033, 0.6648], ["O", 0.4494, 0.3981, 0.8787], ["O", 0.8043, 0.2779, 0.4987], ["O", 0.4402, 0.4445, 0.5754], ["O", 0.4226, 0.6811, 0.9514], ["O", 0.8095, 0.0551, 0.5252], ["O", 0.1787, 0.0237, 0.8683], ["O", 0.6711, 0.0859, 0.7834], ["O", 0.0158, 0.695, 0.5449], ["Ge", 0.6218, 0.8126, 0.7092], ["Ge", 0.1422, 0.1904, 0.77], ["O", 0.6227, 0.6551, 0.974], ["O", 0.5311, 0.2028, 0.8332], ["O", 0.0919, 0.5392, 0.6204], ["O", 0.7417, 0.7142, 0.8898], ["Ge", 0.9012, 0.464, 0.7925], ["O", 0.9286, 0.5372, 0.6784], ["Ge", 0.2298, 0.158, 0.5627], ["Ge", 0.4985, 0.2763, 0.659], ["O", 0.2452, 0.9118, 0.636], ["Ge", 0.6915, 0.8206, 0.5492], ["Ge", 0.8247, 0.0764, 0.8842], ["O", 0.0743, 0.8399, 0.8827], ["Ge", 0.1397, 0.082, 0.6934], ["Ge", 0.8025, 0.3427, 0.8683], ["Ge", 0.6542, 0.5975, 0.5052], ["O", 0.4648, 0.9732, 0.6375], ["O", 0.077, 0.2729, 0.8036], ["Ge", 0.0762, 0.7065, 0.8657], ["Ge", 0.7143, 0.151, 0.668], ["O", 0.1699, 0.1932, 0.6632], ["O", 0.4605, 0.6038, 0.6915], ["O", 0.5027, 0.337, 0.9519], ["Ge", 0.1921, 0.1784, 0.9464], ["O", 0.1054, 0.1145, 0.4541], ["Ge", 0.5564, 0.6886, 0.9303], ["O", 0.2897, 0.2781, 0.957], ["O", 0.4066, 0.6744, 0.5562], ["O", 0.6693, 0.8841, 0.5037], ["Ge", 0.9507, 0.548, 0.6283], ["Ge", 0.9398, 0.7683, 0.5794], ["O", 0.6238, 0.8809, 0.8503], ["O", 0.3083, 0.4711, 0.93], ["O", 0.9167, 0.7769, 0.9421], ["O", 0.0636, 0.1221, 0.7356], ["O", 0.6789, 0.0888, 0.4596], ["O", 0.6339, 0.6468, 0.4591], ["O", 0.8393, 0.9099, 0.4538], ["Ge", 0.1744, 0.9314, 0.908], ["O", 0.9574, 0.6352, 0.8784], ["O", 0.1169, 0.5911, 0.7235], ["Ge", 0.4447, 0.234, 0.5094], ["Ge", 0.1429, 0.7258, 0.709], ["O", 0.8274, 0.8391, 0.5624], ["O", 0.0607, 0.9844, 0.6708], ["O", 0.5238, 0.5223, 0.509], ["Ge", 0.1267, 0.4022, 0.8184], ["O", 0.0854, 0.8172, 0.742], ["O", 0.5677, 0.2871, 0.5297], ["O", 0.6528, 0.6835, 0.546], ["O", 0.2523, 0.5016, 0.5658], ["O", 0.1777, 0.282, 0.5832], ["O", 0.0847, 0.7127, 0.8147], ["O", 0.8527, 0.8247, 0.8329], ["O", 0.0892, 0.4644, 0.934], ["O", 0.0161, 0.4901, 0.8215], ["O", 0.6412, 0.114, 0.9754], ["Ge", 0.2101, 0.5982, 0.603], ["Ge", 0.5684, 0.4295, 0.7795], ["O", 0.2718, 0.0413, 0.7122], ["O", 0.0898, 0.2342, 0.9165], ["O", 0.2454, 0.2546, 0.7385], ["Ge", 0.868, 0.1828, 0.5313], ["O", 0.2825, 0.8363, 0.9114], ["O", 0.3573, 0.2675, 0.5508], ["O", 0.5528, 0.6049, 0.8901], ["O", 0.3209, 0.5375, 0.4917], ["O", 0.8869, 0.9354, 0.9873], ["O", 0.0276, 0.9586, 0.4977], ["O", 0.0918, 0.7534, 0.6628], ["Ge", 0.9666, 0.6267, 0.5041], ["Ge", 0.5665, 0.1809, 0.7849], ["O", 0.4993, 0.7886, 0.7345], ["O", 0.7743, 0.2089, 0.885], ["O", 0.4306, 0.3962, 0.7706], ["O", 0.6965, 0.4171, 0.8901], ["Ge", 0.721, 0.7769, 0.844], ["O", 0.6269, 0.5288, 0.7495], ["Ge", 0.0263, 0.4846, 0.7104], ["O", 0.6753, 0.4036, 0.5919], ["O", 0.3955, 0.0188, 0.8395], ["O", 0.3755, 0.2368, 0.6843], ["Ge", 0.5539, 0.3471, 0.5752], ["Ge", 0.7111, 0.6347, 0.7665], ["O", 0.3133, 0.5994, 0.638], ["O", 0.8305, 0.2239, 0.5776], ["O", 0.3626, 0.2095, 0.892], ["O", 0.7235, 0.7255, 0.7273], ["O", 0.2586, 0.787, 0.5024], ["O", 0.8382, 0.6719, 0.4903], ["Ge", 0.7563, 0.9879, 0.4847], ["O", 0.1973, 0.6672, 0.9671], ["Ge", 0.6086, 0.9373, 0.8969], ["O", 0.3256, 0.1059, 0.5968], ["O", 0.5331, 0.0561, 0.8999], ["O", 0.1982, 0.3992, 0.8619], ["O", 0.4582, 0.1277, 0.7566], ["Ge", 0.3034, 0.7748, 0.5492], ["O", 0.8384, 0.9441, 0.7623], ["O", 0.9322, 0.3746, 0.8854], ["O", 0.2273, 0.1606, 0.5094], ["Ge", 0.3986, 0.695, 0.7232], ["Ge", 0.2995, 0.7591, 0.9538], ["Ge", 0.3227, 0.4782, 0.7559], ["Ge", 0.2926, 0.3674, 0.5833], ["Ge", 0.1932, 0.4957, 0.9], ["Ge", 0.2586, 0.0052, 0.8271], ["O", 0.2035, 0.4446, 0.7788], ["O", 0.926, 0.3229, 0.9686], ["O", 0.7909, 0.1177, 0.7093], ["O", 0.6084, 0.8896, 0.5819], ["Ge", 0.3504, 0.153, 0.7267], ["O", 0.2997, 0.3821, 0.637], ["O", 0.8141, 0.3725, 0.8177], ["Ge", 0.2262, 0.3188, 0.6797], ["Ge", 0.5697, 0.4688, 0.874], ["O", 0.131, 0.0547, 0.5595], ["Ge", 0.8413, 0.4198, 0.4937], ["O", 0.067, 0.6204, 0.4667], ["O", 0.3631, 0.8958, 0.5646], ["O", 0.8612, 0.41, 0.4437], ["O", 0.7767, 0.2701, 0.6511], ["O", 0.9554, 0.4179, 0.748], ["O", 0.5911, 0.4875, 0.8243], ["Ge", 0.1072, 0.8808, 0.6388], ["Ge", 0.8612, 0.6663, 0.9139], ["O", 0.1299, 0.1429, 0.9913], ["Ge", 0.8924, 0.9446, 0.809], ["O", 0.8521, 0.0596, 0.8349], ["O", 0.9424, 0.0381, 0.9107], ["O", 0.3547, 0.615, 0.7633], ["O", 0.0333, 0.9477, 0.8044], ["O", 0.1889, 0.6261, 0.8804], ["Ge", 0.3482, 0.9699, 0.6075], ["Ge", 0.4513, 0.1267, 0.8664], ["O", 0.5656, 0.8336, 0.9283], ["Ge", 0.737, 0.0276, 0.7436], ["O", 0.5058, 0.4184, 0.6617], ["O", 0.0985, 0.38, 0.688], ["O", 0.6251, 0.3026, 0.7684], ["O", 0.7259, 0.4765, 0.5141], ["O", 0.8395, 0.589, 0.7818], ["Ge", 0.3901, 0.3324, 0.9215], ["Ge", 0.093, 0.0813, 0.5079], ["O", 0.2035, 0.7288, 0.5838], ["O", 0.3933, 0.3143, 0.4708], ["O", 0.7437, 0.978, 0.9085], ["O", 0.8919, 0.6694, 0.6126], ["O", 0.2396, 0.1129, 0.7942], ["Ge", 0.3977, 0.5464, 0.5349], ["O", 0.0885, 0.9201, 0.951], ["O", 0.6937, 0.0401, 0.6367], ["Ge", 0.6, 0.9314, 0.6298], ["O", 0.5873, 0.1974, 0.6864], ["Ge", 0.0037, 0.3468, 0.9281], ["Ge", 0.1136, 0.8348, 0.7911], ["O", 0.3045, 0.4439, 0.7048], ["O", 0.2455, 0.8802, 0.8028], ["O", 0.0168, 0.8727, 0.6004]]}, "definitions": "The barrier for holes is the channel's valence edge less the insulator's, and that for electrons is the insulator's conduction edge less the channel's. By our own rule, the glass's valence edge passes over one filled level for every 20 anions, which in oxides usually puts it 0.2 to 0.7 eV under the highest, and with nitrogen can put it further. Its conduction edge passes over up to as many empty levels that are spread over fewer than ten atoms.", "run_times": ["r²SCAN and HSE06 on the channel's crystal in our DFT code (8 atoms): 52 s on 16 vCPUs (AMD EPYC).", "melt, quench and vibrations of the glass with PET-MAD, 6 runs (114 atoms): 2,234 to 2,953 s each on 4 vCPUs (AMD EPYC).", "r²SCAN relaxation of the glass in our DFT code, 6 runs (114 atoms): 148 to 634 s each on 16 vCPUs (AMD EPYC, Intel Xeon).", "levels of the glass in our DFT code, once with HSE06 and twice with dielectric-dependent PBE0, 6 runs (114 atoms): 408 to 4,064 s each on 16 vCPUs (AMD EPYC, Intel Xeon).", "melt and quench of the insulator on the channel with PET-MAD, 10 runs (271 atoms): 873 to 1,873 s each on 16 vCPUs (AMD EPYC, Intel Xeon).", "r²SCAN relaxation of the stack in our DFT code, 10 runs (271 atoms): 337 to 952 s each on 16 vCPUs (AMD EPYC, Intel Xeon)."]}